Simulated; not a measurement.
{"material": "amorphous Si₆₃H₂₈C₉ at 2.246 g/cm³", "family": "covalent amorphous films", "design": {"base": "Si", "second": "C", "second_percent": 9, "third": "H", "third_percent": 28, "fourth": null, "fourth_percent": 0, "packing": 101}, "nominal_atomic_percent": {"C": 9.0, "H": 28.0, "Si": 63.0}, "method": "One cell of this glass, which learned potentials quenched from the melt and DFT then relaxed. One cell's values scatter about the glass's. Springs hindered gas molecules from forming while it was hot, and where there is Si they also hinder any O from bonding to C or H. The density is an input. So fast a quench leaves far more dangling bonds than a real film has, and the composition may really crystallise or unmix. VASP then calculated the cells in r²SCAN+rVV10 at one k-point, without spin. A cell counts as relaxed if no force is over 0.15 eV/Å. A learned potential proposes how the ions follow a strain or a field, and directions in which it slides are pinned. That can leave one cell's modulus a fifth too high. The moduli are Voigt's averages, an upper bound. Neighbours are counted within 0.4 Å of the sum of their covalent radii but not across four-membered rings, and their means are over the atoms other than hydrogen. The mean bond length averages each kind of bond's median, and leaves out bonds to hydrogen. The formation energy is from the elements' crystals and molecules, whose runs had their own cutoff and k-meshes, with no correction. The electrons' responses are plain r²SCAN's. The spectrum is of independent electrons on a finer mesh, with the empty bands raised by HSE06's shift. The index is at 633 nm, from ε∞ in a finite field, with that spectrum's dispersion. A defect's absorption can pull a cell's index below √ε∞.", "check_against_measurements": {"summary": "Against measurements on deposited films, at their measured densities, this method's mean error, and its root-mean-square error in a change, were: Young's modulus 15% high and 31% (9 cases, and 4 with no value); index 31% high and 76% (10 cases, and 7 with no value); dielectric constant κ 4% low and 23% (13 cases, and 1 with no value). Over amorphous materials of all sorts, they were 1% high and 2% for 50 bond lengths, and 1% high and 13% for 53 coordination numbers. The index did no better than predicting no change. No formation energy or thermal conductivity was compared.", "properties": {"Young's modulus": {"bar": "missed, with an error in a change of 31%, against a bar of 22% and 143% for predicting no change", "least_change_taken_as_resolved": "37%"}, "dielectric constant κ": {"bar": "missed, with an error in a change of 23%, against a bar of 15% and 40% for predicting no change", "least_change_taken_as_resolved": "27%"}, "mean bond length": {"bar": "missed, with an error in a change of 2.7% among films, against a bar of 2% and 22% for predicting no change", "least_change_taken_as_resolved": "4%"}, "mean coordination number": {"bar": "missed, with an error in a change of 13% (15% among films), against a bar of 10% and 69% for predicting no change", "least_change_taken_as_resolved": "17%"}}, "failed": {"refractive index": "an error in a change of 76%, against a bar of 3.5% and 18% for predicting no change"}}, "caution": "Some of these results are doubtful; see the notes after them.", "atoms_in_the_cell": {"C": 11, "H": 34, "Si": 76}, "density_g_per_cm3": 2.246, "youngs_modulus_gpa": 101.506, "mean_coordination": 3.954, "mean_bond_length_angstrom": 2.304, "formation_energy_ev_per_atom": 0.178, "pressure_gpa": 3.042, "bulk_modulus_gpa": 73.128, "shear_modulus_gpa": 40.005, "hse06_gap_between_levels_at_gamma_ev": 0.389, "failures": ["It gave no response to a field. Its gap in r²SCAN is under 0.25 eV, which is too narrow for a finite field."], "structure_from_the_learned_potential": {"cubic_cell_side_angstrom": 11.937, "positions_angstrom": {"C": [[5.224, 3.091, 2.788], [8.103, 3.473, 3.278], [6.847, 7.825, 8.975], [7.108, 9.18, 3.664], [6.534, 3.514, 6.111], [4.521, 9.685, 0.142], [4.398, 6.7, 3.319], [6.486, 0.952, 4.609], [7.192, 6.367, 9.003], [4.071, 8.233, 5.912], [7.132, 0.717, 1.917]], "H": [[6.585, 9.316, 6.203], [5.147, 7.159, 3.946], [6.673, 8.439, 4.331], [7.734, 8.442, 8.832], [4.935, 3.676, 3.66], [5.713, 0.264, 4.248], [4.883, 5.968, 2.686], [6.362, 5.788, 9.401], [5.044, 9.227, 11.245], [4.821, 7.451, 5.984], [4.331, 8.863, 5.067], [3.918, 7.462, 2.711], [3.627, 4.532, 5.159], [5.667, 6.156, 7.108], [2.863, 3.491, 10.542], [4.158, 8.853, 6.803], [4.521, 9.994, 3.052], [5.848, 4.265, 5.736], [6.37, 8.147, 9.9], [7.331, 6.02, 7.98], [6.905, 3.843, 7.075], [6.42, 5.496, 4.386], [6.157, 8.048, 8.158], [7.404, 3.475, 5.46], [3.874, 8.948, 0.611], [3.92, 10.515, 11.722], [5.398, 3.797, 1.974], [5.796, 7.941, 1.699], [6.914, 10.155, 4.096], [4.385, 2.457, 2.516], [6.55, 9.137, 2.733], [5.245, 10.042, 0.869], [6.43, 11.9, 2.307], [3.662, 6.195, 3.932]], "Si": [[1.51, 3.914, 7.532], [6.695, 0.662, 0.083], [5.862, 1.778, 6.133], [6.765, 2.131, 3.141], [2.27, 2.481, 4.334], [3.216, 2.501, 8.298], [4.483, 1.524, 11.705], [8.047, 11.933, 5.018], [0.158, 5.543, 3.38], [2.795, 8.639, 9.281], [9.57, 8.601, 6.587], [1.297, 9.232, 10.939], [9.393, 1.592, 5.945], [10.969, 4.525, 5.058], [1.127, 11.333, 11.913], [11.862, 2.578, 10.862], [5.26, 3.371, 8.949], [8.79, 0.05, 2.579], [0.468, 2.831, 5.819], [9.447, 10.062, 1.447], [3.55, 1.634, 6.164], [9.295, 6.009, 5.94], [2.327, 7.462, 5.852], [8.859, 1.206, 8.769], [1.338, 8.902, 2.335], [1.154, 7.756, 7.823], [11.718, 10.565, 1.775], [0.75, 2.523, 1.18], [1.387, 7.48, 0.56], [1.92, 10.047, 5.145], [9.639, 11.364, 10.207], [9.717, 2.86, 4.042], [6.723, 7.161, 0.864], [0.945, 0.662, 9.941], [2.352, 4.884, 10.747], [1.835, 4.142, 2.545], [0.089, 4.866, 10.435], [7.833, 5.215, 4.077], [3.065, 10.247, 3.203], [8.135, 2.029, 10.816], [4.888, 5.948, 11.787], [2.49, 0.944, 1.037], [4.65, 5.42, 7.886], [7.831, 4.157, 11.499], [11.483, 0.711, 5.928], [11.016, 9.42, 10.023], [0.129, 5.632, 8.287], [0.013, 11.141, 4.146], [6.536, 1.336, 8.301], [6.341, 10.974, 8.622], [10.474, 1.755, 1.99], [11.441, 9.374, 7.795], [2.132, 0.423, 3.25], [11.314, 6.45, 0.021], [10.367, 5.52, 1.841], [0.654, 7.676, 4.169], [9.84, 4.986, 7.97], [9.009, 3.656, 1.6], [0.521, 11.572, 7.764], [3.779, 6.533, 9.777], [3.973, 10.655, 8.616], [8.455, 6.642, 2.402], [10.701, 9.058, 4.633], [5.467, 3.749, 11.247], [8.881, 8.733, 3.215], [8.069, 8.856, 11.864], [2.7, 11.453, 6.808], [3.303, 0.703, 9.787], [7.413, 10.746, 10.713], [9.738, 7.657, 10.803], [8.709, 5.761, 9.895], [7.683, 10.177, 6.696], [2.961, 5.21, 6.315], [2.835, 5.633, 0.918], [10.112, 1.232, 11.603], [10.303, 2.701, 7.8]]}}, "structure_relaxed_by_dft": {"cubic_cell_side_angstrom": 11.937, "positions_angstrom": {"C": [[5.22, 3.141, 2.752], [8.088, 3.512, 3.305], [6.861, 7.826, 8.991], [7.067, 9.277, 3.536], [6.474, 3.5, 6.039], [4.553, 9.703, 0.202], [4.327, 6.724, 3.291], [6.441, 0.945, 4.554], [7.189, 6.36, 9.049], [4.086, 8.172, 5.973], [7.158, 0.762, 1.88]], "H": [[6.572, 9.251, 6.108], [5.033, 7.251, 3.919], [6.526, 8.485, 4.055], [7.761, 8.434, 8.854], [4.904, 3.688, 3.645], [5.66, 0.27, 4.168], [4.86, 5.961, 2.733], [6.354, 5.811, 9.489], [5.04, 9.298, 11.251], [4.826, 7.383, 5.844], [4.328, 8.982, 5.287], [3.867, 7.434, 2.604], [3.599, 4.505, 5.115], [5.732, 6.18, 7.089], [2.896, 3.485, 10.555], [4.202, 8.556, 6.991], [4.53, 9.932, 3.129], [5.797, 4.225, 5.599], [6.375, 8.162, 9.912], [7.3, 5.977, 8.034], [6.818, 3.884, 6.997], [6.391, 5.584, 4.421], [6.177, 8.042, 8.16], [7.372, 3.421, 5.428], [3.93, 8.93, 0.655], [3.934, 10.553, 11.859], [5.441, 3.884, 1.978], [5.821, 7.898, 1.785], [6.857, 10.203, 4.059], [4.382, 2.531, 2.415], [6.632, 9.377, 2.54], [5.31, 10.023, 0.917], [6.448, 0.002, 2.266], [3.559, 6.245, 3.896]], "Si": [[1.558, 3.92, 7.563], [6.718, 0.689, 0.04], [5.818, 1.754, 6.088], [6.748, 2.157, 3.118], [2.196, 2.446, 4.359], [3.241, 2.5, 8.313], [4.507, 1.57, 11.668], [8.008, 11.919, 4.977], [0.155, 5.525, 3.402], [2.789, 8.614, 9.292], [9.579, 8.616, 6.588], [1.315, 9.213, 10.974], [9.36, 1.54, 5.937], [10.961, 4.543, 5.102], [1.165, 11.328, 11.927], [11.845, 2.565, 10.835], [5.306, 3.36, 8.912], [8.808, 0.057, 2.554], [0.379, 2.822, 5.966], [9.491, 10.08, 1.434], [3.514, 1.621, 6.163], [9.266, 6.019, 6.0], [2.312, 7.427, 5.87], [8.881, 1.173, 8.743], [1.367, 8.888, 2.371], [1.143, 7.738, 7.832], [11.761, 10.555, 1.798], [0.704, 2.498, 1.176], [1.397, 7.45, 0.601], [1.894, 9.978, 5.229], [9.658, 11.344, 10.213], [9.698, 2.888, 4.099], [6.737, 7.175, 0.884], [0.946, 0.648, 9.95], [2.381, 4.878, 10.729], [1.807, 4.122, 2.533], [0.112, 4.863, 10.453], [7.801, 5.269, 4.109], [3.08, 10.218, 3.301], [8.169, 2.066, 10.785], [4.913, 5.954, 11.783], [2.512, 0.991, 1.009], [4.719, 5.414, 7.852], [7.858, 4.168, 11.52], [11.454, 0.664, 5.906], [11.032, 9.401, 10.05], [0.137, 5.627, 8.303], [0.035, 11.075, 4.178], [6.572, 1.316, 8.23], [6.354, 10.956, 8.599], [10.456, 1.78, 2.031], [11.456, 9.37, 7.825], [2.268, 0.438, 3.207], [11.317, 6.439, 0.058], [10.365, 5.51, 1.868], [0.654, 7.643, 4.19], [9.845, 4.968, 8.016], [9.016, 3.657, 1.621], [0.506, 11.575, 7.781], [3.813, 6.514, 9.749], [3.974, 10.638, 8.614], [8.468, 6.657, 2.431], [10.69, 9.032, 4.618], [5.507, 3.768, 11.207], [8.866, 8.77, 3.201], [8.1, 8.865, 11.875], [2.684, 11.444, 6.831], [3.307, 0.688, 9.786], [7.425, 10.747, 10.708], [9.76, 7.643, 10.821], [8.725, 5.761, 9.923], [7.646, 10.141, 6.629], [3.006, 5.186, 6.312], [2.848, 5.617, 0.908], [10.106, 1.226, 11.599], [10.356, 2.678, 7.78]]}}, "notes_on_the_results": {"known_limit": "A later test found that the cells of amorphous Si₆₃H₂₈C₉ at 2.246 g/cm³ (a packing of 101) have partly unmixed. On average, Si is 93% of the atoms in a cell's richer half and 42% in the other, where a random mix would give about 70% and 56%. The means over the cells may therefore depend on their size, and needn't be a uniform film's. "}, "run_times": ["melt and quenches on learned NEPs in LAMMPS, and an anneal on PET-MAD-S 1.6, 6 runs (121 to 122 atoms): 3,312 to 3,538 s each on 4 vCPUs (Intel Xeon).", "r²SCAN+rVV10 relaxation in VASP, 6 runs (121 to 122 atoms): 585 to 937 s each on 16 vCPUs (AMD EPYC, Intel Xeon).", "r²SCAN response to a field in VASP, 2 runs (122 atoms): 3,544 to 4,075 s each on 16 vCPUs (AMD EPYC).", "r²SCAN+rVV10 force constants in VASP, 2 runs (122 atoms): 687 to 867 s each on 16 vCPUs (AMD EPYC).", "r²SCAN+rVV10 elastic constants in VASP, 6 runs (121 to 122 atoms): 904 to 1,524 s each on 16 vCPUs (AMD EPYC).", "HSE06 levels in VASP, 4 runs (121 to 122 atoms): 118 to 183 s each on 16 vCPUs (AMD EPYC).", "r²SCAN optical spectrum in VASP, 4 runs (121 to 122 atoms): 515 to 1,234 s each on 16 vCPUs (AMD EPYC, Intel Xeon).", "r²SCAN response to a field in VASP, with no result, 2 runs: 64 to 84 s each on 16 vCPUs (AMD EPYC, Intel Xeon)."]}